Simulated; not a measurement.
{"formula": "HfNbMoIr", "space_group": "F-43m", "property": "relaxed structure and formation energy", "method": {"name": "r²SCAN", "program": "our DFT code", "known_error": "On alloys and other crystals with few anions or none in our tests, it missed measured formation enthalpies by 0.05 eV per atom and volumes by 1.5% on average. Its competing phases and elements may have used any of our builds. Put on one zero, their energies agreed within 0.13 meV per atom in nine of ten, but about one magnetic run in fifty ended in another state."}, "notes": ["A learned potential took the relaxation's first steps, and DFT finished it. No distortion of lower symmetry was looked for, except any that an order of spins or orbitals brings, so the crystal may be unstable against one.", "The values with spin–orbit coupling rest on a further run, with no atom moved. All the others leave it out. In our tests on six compounds, our DFT code and VASP differed by 0.01 eV per atom on average in the coupling's effect on the formation energy.", "The hull is built from a list of measured and predicted phases of these elements, in the same method. Most of those were relaxed by a learned potential and then loosely by DFT, which in a few left the potential's cell as it was.", "In our tests the cohesive energies of 22 transition metals missed by 0.4 eV per atom on average, and a compound carries its elements' errors in proportion.", "The states at the Fermi level are averaged over about 0.1 eV.", "Our list of phases has no other structure of this formula, so none was compared."], "values": {"formation_energy_eV_per_atom": -0.551, "energy_above_hull_meV_per_atom": 42, "cohesive_energy_eV_per_atom": 6.94, "band_gap_eV": 0.0, "states_at_fermi_level_per_eV_per_atom": 0.26, "unenhanced_sommerfeld_coefficient_mJ_per_K2_per_mol_of_atoms": 0.61, "density_g_per_cm3": 13.78, "volume_Å3_per_atom": 16.85, "magnetic_order": "none", "formation_energy_with_spin_orbit_eV_per_atom": -0.561, "band_gap_with_spin_orbit_eV": 0.0, "states_at_fermi_level_with_spin_orbit_per_eV_per_atom": 0.24, "dimensions_of_bonding": 3, "is_polar": false, "nearest_neighbours_Å": {"Hf–Ir": 2.8, "Hf–Mo": 2.8, "Nb–Mo": 2.8}, "neighbours": {"Hf": "4 Mo at 2.80 Å, 4 Ir at 2.80 Å and 6 Nb at 3.23 Å", "Nb": "4 Mo at 2.80 Å, 4 Ir at 2.80 Å and 6 Hf at 3.23 Å", "Mo": "4 Nb at 2.80 Å, 4 Hf at 2.80 Å and 6 Ir at 3.23 Å", "Ir": "4 Hf at 2.80 Å, 4 Nb at 2.80 Å and 6 Mo at 3.23 Å"}, "lowest_mixture_of_other_formulas": [{"formula": "Nb4Mo5", "space_group": "P-3m1", "share_of_atoms": 0.409, "formation_energy_eV_per_atom": -0.133, "structure_is_by_analogy": true}, {"formula": "HfIr", "space_group": "Cmcm", "share_of_atoms": 0.364, "formation_energy_eV_per_atom": -1.053, "structure_is_by_analogy": true}, {"formula": "Hf3MoIr2", "space_group": "P-3m1", "share_of_atoms": 0.136, "formation_energy_eV_per_atom": -0.814, "structure_is_by_analogy": true}, {"formula": "Nb3Ir", "space_group": "Pm-3n", "share_of_atoms": 0.091, "formation_energy_eV_per_atom": -0.487, "structure_is_from": "the Materials Project"}], "energy_above_that_mixture_meV_per_atom": 42}, "structure": {"cell": {"a": 6.46}, "sites": [["Hf", "4a", 0, 0, 0], ["Nb", "4b", 0.5, 0.5, 0.5], ["Mo", "4c", 0.25, 0.25, 0.25], ["Ir", "4d", 0.75, 0.75, 0.75]], "relaxed_in": "r²SCAN", "before_relaxation": {"source": "a calculated one from the Alexandria database", "space_group": "F-43m", "cell": {"a": 6.489}, "sites": [["Hf", "4a", 0, 0, 0], ["Nb", "4b", 0.5, 0.5, 0.5], ["Mo", "4c", 0.25, 0.25, 0.25], ["Ir", "4d", 0.75, 0.75, 0.75]]}}, "notes_on_the_results": {"notes": ["The formation energy is relative to hcp Hf, bcc Nb, bcc Mo and fcc Ir.", "No lower state came from starting with parallel spins.", "Its electrons could fill whole bands, but these overlap the next by at least 0.81 eV."]}, "run_times": {"relaxation_and_ground_state": ["The learned potential PET-MAD, first guess at the structure, which DFT may not use (4 atoms): 12 s on 4 vCPUs (Intel Xeon).", "Our DFT code, r²SCAN single point, 4 runs (4 atoms): from 5 s (8×8×8 k-mesh, light settings) to 7 s (8×8×8 k-mesh, spin-polarised, light settings) on 4 vCPUs (AMD EPYC), summing to 24 s.", "Our DFT code, r²SCAN relaxation, 2 runs (4 atoms, 4 steps): 7 s (8×8×8 k-mesh) and 21 s (15×15×15 k-mesh) on 4 vCPUs (AMD EPYC).", "Our DFT code, r²SCAN single point with band energies (4 atoms, 9×9×9 k-mesh, bands at 132 k-points): 10 s on 4 vCPUs (AMD EPYC).", "Our DFT code, r²SCAN single point with density of states (4 atoms, 13×13×13 k-mesh): 13 s on 4 vCPUs (AMD EPYC).", "Our DFT code, r²SCAN+SOC single point with density of states (4 atoms, 13×13×13 k-mesh): 15 s on 16 vCPUs (AMD EPYC).", "Together these used 9.8 vCPU-minutes."]}}